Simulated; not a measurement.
{"property": "capture of carriers at a defect's level", "host": "Hf₀.₅Zr₀.₅O₂ in hafnia's polar orthorhombic form, with Hf and Zr in alternate (001) planes", "formula": "HfZrO4", "space_group": "Pc", "defect": "Al on a site of Hf next to Sr on a site of Hf", "symbol": "Al_Hf–Sr_Hf", "level": "(0/-1)", "method": "Every value is calculated by DFT, and not measured, in our plane-wave PAW DFT code. Each is under its method's name: the screened hybrid HSE06; DD-r²SCAN, which is r²SCAN with a share of 1/ε∞ = 0.205 of unscreened exact exchange; the middle-range hybrid HISS; or plain r²SCAN, whose gap is too narrow. The cell has 144 sites, on r²SCAN's lattice, with one mean-value k-point and smooth cutoffs centred on 510 eV (HSE06 and HISS) and 540 eV (DD-r²SCAN and r²SCAN). Each charge's start came from a search of many sites, shapes and spins in r²SCAN and HSE06, on an earlier build. HSE06 relaxed those starts. To find two states that a downhill path joins, one charge's structure is then given the other charge and relaxed. Each method relaxed both states at those spins, and followed each along the line through the minima, with closed shells kept unpolarised. Lower electronic states were searched for at both minima's structures, and not at the other points. The points take a looser SCF tolerance than the default, which moved a test's energy by under 0.2 meV. Where the carrier leaves its orbital on the defect, the difference of the two curves is extended as a straight line. Levels have Kumagai and Oba's correction (Phys. Rev. B 89, 195205), and count from that method's own band edges. The ions beyond the cell are added, as a second vibration that a point charge displaces, to the relaxation energies, Huang–Rhys factors, light, barriers and cross-sections. Cross-sections follow Alkauskas, Yan and Van de Walle (Phys. Rev. B 90, 075202), on each method's anharmonic curves. All take HSE06's electron–phonon coupling with the bands within 26 meV of the edge, uncorrected for the cell's charge, and a point charge's Sommerfeld factor at HSE06's harmonic mean mass. That analysis is by our own code. There is no spin–orbit coupling, dispersion term, vibrational entropy or narrowing of the gap by vibrations.", "lab_check": {"result": "This kind missed most of the marks that were set before it was compared with measurements. Only its levels passed. The figures are HSE06's, mostly for Si, Ge and GaN, and no gate oxide or silicon nitride was checked.", "levels": "Passed in HSE06 and DD-r²SCAN, and missed in the other two. 55 of 57 were found, and missed by 0.13 eV on average (10% of the gap), and by up to 0.67. DD-r²SCAN's missed by 0.13, HISS's by 0.18 and r²SCAN's by 0.28. Differences within a host missed by 0.14 eV, which is 90% of their mean size, though those over 0.2 eV had the right sign in 93% of pairs. The only three in oxides (Ga₂O₃ and ZnO) were all about 0.4 eV too shallow (34 to 71% of their depth). HSE06's gaps of GaN and AlN are 8% too narrow, and the other hybrids' 5 to 16% too wide. Oxides' gaps may be further off.", "relaxation_energies": "Missed. 20 were too large by 0.17 eV on average (53% of the measured mean), as an offset and not a factor, and the other hybrids' were larger still. In GaN about 0.07 eV of that comes from how the measured ones are defined. Changes within a host were good to 28%, and those over 0.1 eV had the right sign in 96% of pairs. Ten phonon energies were 37% too low, largely as they leave out the ions beyond the cell.", "light": "Missed. All 16 energies were too low, by 0.45 eV on average (17%; DD-r²SCAN's missed by 12% and HISS's by 11%) and by up to 1.3 in ZnO, though changes over 0.2 eV within a host all had the right sign. Ten widths in GaN were within 11% on average, but their order was unreliable.", "cross_sections": "Missed badly. 30 of 44 got a value. The 16 that release under three times their relaxation energy were off by a median factor of 10, and by up to 10⁵. The other 14 were off by a median factor of about 6,000, and by up to 10¹⁰ or more, nearly all too low, as were all 7 at attractive centres.", "barriers": "Missed. The cross-sections' own had a value for only 11, which missed by 0.02 eV on average, or as much as their size. Of the 16 classical barriers on the curves, 8 were under 0.1 eV, and the rest were 0.12 to 2.3 eV. So a high barrier or a small cross-section here doesn't show that the real capture is slow."}, "known_error": "A random sample, of 69 levels of 25 defects, was repeated in HSE06 in a cell about twice as large, at one k-point. In gaps over 2 eV the levels moved by 0.3% of the gap on average, the relaxation energies by 1.5% of their mean and the barriers by 5% of theirs. In narrower gaps those were 1.3%, 7% and 27%, the last mostly in a few cases. Cross-sections typically moved under twofold, but at worst by over 10⁵ (in Ge). By the later, fuller set of those repeats, about one in nine distances between the minima, and one in seven Huang–Rhys factors, moved by 10% or more. Searching 26 crossings in all coordinates changed their barriers by about 20% of their mean, and lowered 5 by over 0.1 eV. In a small cell, VASP's HSE06 repeated 172 sums of the two relaxation energies to 0.3% of their mean in the wider gaps, and to 0.5% in the narrower. In one more it ended in another electronic state, and was 55% higher. A barrier that rests on an extended curve is rough. Searching 61 defects again, with three times the random moves, found a lower state at 7 of their 183 stable charges (4%).", "definitions": "Q is the mass-weighted distance along the straight line from the higher charge's minimum (x = 0) to the lower's (x = 1). A charge's relaxation energy is its energy at the other's structure above its own minimum. Its phonon energy is from the cell's curvature along Q about that minimum, and its Huang–Rhys factor counts the phonons in its relaxation. A barrier on the curves is the least classical energy at which the two states meet, with the carrier at its band's edge. Tunnelling or a crossing off the line can make a real activation energy far lower, and a repulsive centre's field adds to it. Marcus's is (released − λ)²/4λ, for the mean relaxation energy λ, where the two are within twofold. A capture is inverted if it releases more than the final charge's relaxation energy. Light's energies are vertical ones, between the level and that band's edge. They're given where they lie in the gap and both charges keep the carrier on the defect, and don't show that it glows. A width is at half height, for a Gaussian. It takes one vibration along the line for all those in the cell, and so is narrower than they would give wherever soft and stiff ones both take part. A cross-section is for direct capture by many phonons alone, into one final structure, and is the coefficient over √(3kT/m), with the density-of-states mass. It leaves out capture through excited or hydrogen-like states, other vibrations, Auger capture and light, so a real one can be far larger. The carrier is taken to be in its band, though many oxides trap holes by themselves. A host's atom between the sites, with an empty site beside it, has sometimes just swung aside by about 1 Å, with its bonds whole. A small v is a vacancy.", "notes_with_values_in_HSE06_unless_they_name_another_method": ["In this host HSE06 traps a hole with no defect, about 0.35 eV from its band's edge. So a defect binds one only by as much as its level is deeper than that.", "Some of these results are doubtful; see the notes after them."], "band_gap_eV": {"HSE06": 5.62, "DD-r²SCAN": 6.33, "HISS": 6.49, "r²SCAN": 4.47}, "level_above_valence_band_eV": {"HSE06": 1.22, "DD-r²SCAN": 1.59, "HISS": 1.69, "r²SCAN": 0.53}, "distance_between_the_minima_u½Å": {"HSE06": 4.0, "DD-r²SCAN": 3.85, "HISS": 3.83, "r²SCAN": 3.77}, "longest_move_of_an_atom_Å": {"HSE06": 0.58, "DD-r²SCAN": 0.54, "HISS": 0.52, "r²SCAN": 0.54}, "part_of_each_relaxation_energy_from_ions_beyond_the_cell_eV": 0.29, "states": [{"charge": 0, "net_spin_μB": 1, "structure_in_HSE06": "One O lies between the sites, with 1 O at 1.45 Å, 1 Al at 1.84 Å and 1 Zr at 2.70 Å. One Al lies 0.64 Å from a 7-fold site of Hf, with 5 O at 1.82 to 1.91 Å. One Sr lies on a 7-fold site of Hf, with 7 O at 2.24 to 3.05 Å. A 3-fold site of O is empty, 1.19 Å from the O, 2.52 Å from the Al and 2.12 Å from the Sr. Of the host's other atoms, these have drawn together: O–Hf from 3.44 to 2.50 Å.", "relaxation_is_a_rough_one_from_an_extended_curve_in": "r²SCAN", "relaxation_energy_eV": {"HSE06": 1.32, "DD-r²SCAN": 1.41, "HISS": 1.57, "r²SCAN": 1.08}, "phonon_energy_meV": {"HSE06": 29, "DD-r²SCAN": 30, "HISS": 30, "r²SCAN": 27}, "Huang_Rhys_factor": {"HSE06": 39.0, "DD-r²SCAN": 41.0, "HISS": 46.0, "r²SCAN": 33.0}}, {"charge": -1, "net_spin_μB": 0, "structure_in_HSE06": "One O lies between the sites, with 1 O at 1.46 Å, 1 Al at 1.86 Å and 1 Zr at 2.55 Å. One Al lies 0.58 Å from a 7-fold site of Hf, with 5 O at 1.83 to 1.95 Å. One Sr lies on a 7-fold site of Hf, with 7 O at 2.24 to 3.09 Å. A 3-fold site of O is empty, 1.14 Å from the O, 2.48 Å from the Al and 2.12 Å from the Sr.", "relaxation_energy_eV": {"HSE06": 1.75, "DD-r²SCAN": 1.75, "HISS": 1.83, "r²SCAN": 1.51}, "phonon_energy_meV": {"HSE06": 26, "DD-r²SCAN": 27, "HISS": 28, "r²SCAN": 26}, "Huang_Rhys_factor": {"HSE06": 59.0, "DD-r²SCAN": 57.0, "HISS": 58.0, "r²SCAN": 51.0}}], "electron_capture": {"reaction": "Al_Hf–Sr_Hf(0) + e⁻ → Al_Hf–Sr_Hf(-1)", "centre": "neutral", "energy_released_eV": {"HSE06": 4.39, "DD-r²SCAN": 4.74, "HISS": 4.8, "r²SCAN": 3.93}, "barrier_rests_on_an_extended_curve_in": "HSE06, DD-r²SCAN and HISS", "Marcus's_barrier_eV": {"HSE06": 1.33, "DD-r²SCAN": 1.58, "HISS": 1.41, "r²SCAN": 1.34}, "emitted_light_eV": {"HSE06": 2.65, "DD-r²SCAN": 2.99, "HISS": 2.98, "r²SCAN": 2.42}, "its_width_at_0_K_eV": {"HSE06": 0.61, "DD-r²SCAN": 0.61, "HISS": 0.62, "r²SCAN": 0.57}, "absorbed_light_that_frees_the_carrier_eV": {"DD-r²SCAN": 6.15, "HISS": 6.38}, "doubts_on_the_cross_section": "The coupling along the line is very weak, as it is where symmetry forbids it, so other vibrations, or a band just past the edge, may carry the capture.", "direct_multiphonon_cross_section_at_300_K_cm²": {"HSE06": "under 1e-24", "DD-r²SCAN": "under 1e-24", "HISS": "under 1e-24", "r²SCAN": "under 1e-24"}, "in_HSE06": {"coupling_eV_per_u½Å": 0.0015, "coupling_taken_at": "Al_Hf–Sr_Hf(0)", "Sommerfeld_factor_at_300_K": 1.0}}, "hole_capture": {"reaction": "Al_Hf–Sr_Hf(-1) + h⁺ → Al_Hf–Sr_Hf(0)", "centre": "attractive", "energy_released_eV": {"HSE06": 1.22, "DD-r²SCAN": 1.59, "HISS": 1.69, "r²SCAN": 0.53}, "barrier_rests_on_an_extended_curve_in": "DD-r²SCAN, HISS and r²SCAN", "barrier_on_the_curves_eV": {"HSE06": 0.0, "DD-r²SCAN": 0.01, "HISS": 0.0, "r²SCAN": 0.08}, "Marcus's_barrier_eV": {"HSE06": 0.02, "DD-r²SCAN": 0.0, "HISS": 0.0, "r²SCAN": 0.11}, "emitted_light_eV": {"DD-r²SCAN": 0.18, "HISS": 0.12}, "absorbed_light_that_frees_the_carrier_eV": {"HSE06": 2.97, "DD-r²SCAN": 3.34, "HISS": 3.52, "r²SCAN": 2.05}, "doubts_on_the_cross_section": "A value over 1.7e-14 cm² passes what s-wave scattering allows at 300 K, so it only shows that the capture is very fast.", "direct_multiphonon_cross_section_at_300_K_cm²": {"HSE06": 6.3e-13, "DD-r²SCAN": 4.7e-13, "HISS": 5.1e-13, "r²SCAN": 2.4e-14}, "its_range_among_the_hybrids_in_decades": 0.1, "in_HSE06": {"coupling_eV_per_u½Å": 0.035, "coupling_taken_at": "Al_Hf–Sr_Hf(0)", "Sommerfeld_factor_at_300_K": 9.0, "coefficient_at_300_K_cm³_per_s": 4.7e-06, "cross_section_cm²": {"150 K": 1.4e-12, "450 K": 3.7e-13}, "its_activation_energy_near_300_K_eV": -0.03}}, "agreement_between_methods": {"the_level_lies": {"in the gap's lower half": "HSE06, DD-r²SCAN, HISS and r²SCAN"}, "the_lower_barrier_on_the_curves_is": {"the hole's": "HSE06, DD-r²SCAN, HISS and r²SCAN"}, "the_electron's_capture_is": {"inverted": "HSE06, DD-r²SCAN, HISS and r²SCAN"}, "the_hole's_capture_is": {"not inverted": "HSE06 and r²SCAN", "inverted": "DD-r²SCAN and HISS"}, "range_of_λ_among_the_hybrids_as_percent_of_its_mean": 10}, "atoms_in_HSE06": {"orbital_that_takes_the_carrier": "By Löwdin's projections at x = 0.4 and one k-point, which can make like atoms differ, it has 52% on O12 (mostly p) and 29% on O14 (mostly p), and 35% on the half of the atoms that is furthest from the defect.", "bonds_and_near_distances_that_change_most_Å_from_0_to_-1": ["O12–Hf1 2.497 → 3.132", "O12–O14 2.13 → 2.64", "O12–Zr2 2.121 → 1.962", "Zr1–O1 2.702 → 2.552", "O13–Zr2 2.123 → 2.250", "Zr3–O15 2.060 → 2.169", "Zr3–O12 2.085 → 1.984"], "columns": "atom | place at x = 0, in Å from the defect's middle | move to x = 1, in Å | moments at x = 0 and 1, in μB | Bader charges likewise", "nearest_atoms": ["O1 | 1.03 -0.06 -0.20 | -0.03 0.03 -0.14 | 0.00 0.00 | -0.84 -0.84", "Al1 | 0.77 -1.83 0.23 | 0.01 0.06 0.04 | 0.00 0.00 | 2.58 2.58", "Sr1 | -1.78 1.40 0.37 | 0.00 0.00 0.01 | 0.00 0.00 | 1.60 1.60", "O2 | 2.47 -0.10 -0.38 | -0.02 0.03 -0.04 | 0.00 0.00 | -0.77 -0.77", "O3 | -0.47 -2.22 1.51 | -0.02 0.04 0.01 | 0.00 0.00 | -1.50 -1.50", "O4 | 1.91 -2.60 -0.96 | 0.00 0.04 0.00 | 0.00 0.00 | -1.49 -1.49", "O5 | 2.05 -2.43 1.50 | -0.02 -0.09 0.00 | 0.01 0.00 | -1.48 -1.49", "O6 | -0.68 -2.22 -0.97 | 0.00 0.01 0.01 | 0.00 0.00 | -1.48 -1.47", "O7 | -2.69 -0.45 -0.52 | -0.02 0.01 0.00 | 0.00 0.00 | -1.36 -1.36", "Zr1 | 0.64 1.57 -2.32 | 0.01 -0.02 0.01 | 0.00 0.00 | 2.72 2.72", "O9 | -0.51 2.87 -1.03 | 0.00 0.00 0.00 | 0.00 0.00 | -1.40 -1.40", "O10 | -1.04 0.41 2.43 | -0.16 0.09 0.09 | 0.03 0.00 | -1.33 -1.34", "O11 | -0.48 2.98 1.69 | 0.03 -0.02 -0.01 | 0.00 0.00 | -1.38 -1.38", "O12 | 1.40 -0.31 3.05 | 0.03 0.13 -0.56 | 0.58 0.00 | -0.97 -1.31", "Zr2 | 0.48 1.60 3.01 | 0.06 -0.10 -0.06 | 0.00 0.00 | 2.72 2.71", "Zr3 | 3.24 -1.26 2.86 | -0.12 0.11 -0.01 | 0.00 0.00 | 2.73 2.73", "O13 | -0.72 2.89 4.19 | 0.01 0.01 0.01 | 0.00 0.00 | -1.38 -1.39", "Hf1 | 0.90 -1.17 5.34 | 0.02 -0.01 0.07 | 0.00 0.00 | 2.79 2.77", "O14 | 2.70 -0.22 4.73 | 0.00 -0.02 0.07 | 0.33 0.00 | -1.17 -1.37", "O15 | 4.57 -2.20 4.12 | -0.02 0.01 -0.01 | 0.00 0.00 | -1.38 -1.39"]}, "curves_in_HSE06": {"columns": "x | Q in u½Å | the cell's energy in eV above its own minimum, of Al_Hf–Sr_Hf(0) | of Al_Hf–Sr_Hf(-1). Brackets mark a point that the curve leaves out, as one charge's electrons are changing their state there or before it, and a dash one that wasn't obtained.", "points": ["-1.00 | -4.00 | 2.662 | (6.899)", "-0.79 | -3.16 | 1.454 | (5.248)", "-0.56 | -2.24 | 0.646 | 3.826", "-0.31 | -1.24 | 0.176 | 2.602", "0.00 | 0.00 | 0.000 | 1.459", "0.20 | 0.80 | 0.060 | 0.914", "0.40 | 1.60 | 0.224 | 0.503", "0.60 | 2.40 | 0.466 | 0.218", "0.80 | 3.20 | 0.755 | 0.053", "1.00 | 4.00 | 1.036 | 0.000", "1.32 | 5.28 | (1.277) | 0.132", "1.69 | 6.74 | – | 0.604", "2.04 | 8.15 | – | 1.430", "2.38 | 9.49 | – | 2.641"]}, "host_crystal": {"primitive_cell_Å": ["0.0000 5.0511 0.0000", "-0.0077 0.0000 5.0781", "5.2654 0.0000 -0.0080"], "supercell_matrix": [[-2, 1, -1], [1, -2, -1], [-1, -2, 1]], "nearest_image_Å": 12.5, "means_over_directions_in_r²SCAN": {"optical_permittivity": 4.88, "static_permittivity": 23.6, "mean_longitudinal_optical_phonon_meV": 83}, "masses_of_one_band_and_valley_in_HSE06": {"electron": {"density_of_states": 1.8, "harmonic_mean": 1.8}, "hole": {"density_of_states": 2.5, "harmonic_mean": 1.7}}}, "notes_on_the_results": {"notes_with_values_in_HSE06_unless_they_name_another_method": ["The search for starts, in HSE06 or r²SCAN, met a state well under its own lowest Al_Hf–Sr_Hf(0), at this charge or another, in which the host had rearranged further or another defect had formed. That state wasn't taken as a start.", "This Al_Hf–Sr_Hf(-1) lies 0.43 eV above the lowest that was found at that charge, and so is metastable. The level between the two charges' lowest states is at 0.79 eV from the valence band's edge.", "In HSE06 part of the carrier's orbital lies far from the defect's middle, so its values may depend on the cell's size."]}, "run_times": ["HSE06 relaxation and search for lower electronic states in our DFT code, 4 runs (144 atoms): 30 to 47 s each on one H100.", "HSE06 in our DFT code: both charges' relaxations, the points of both curves, and the searches for lower electronic states (144 atoms): 225 s on one H100.", "HSE06 relaxation of the perfect supercell, and band edges in the primitive cell, in our DFT code (144 atoms): 24 s on one H200.", "HSE06 electron–phonon couplings with the band edges in our DFT code (144 atoms): 116 s on one H100.", "DD-r²SCAN in our DFT code: both charges' relaxations, the points of both curves, and the searches for lower electronic states (144 atoms): 271 s on one H100.", "DD-r²SCAN relaxation of the perfect supercell, and band edges in the primitive cell, in our DFT code (144 atoms): 24 s on one H200.", "HISS in our DFT code: both charges' relaxations, the points of both curves, and the searches for lower electronic states (144 atoms): 340 s on one H100.", "HISS relaxation of the perfect supercell, and band edges in the primitive cell, in our DFT code (144 atoms): 34 s on one H200.", "r²SCAN in our DFT code: both charges' relaxations, the points of both curves, and the searches for lower electronic states (144 atoms): 1,129 s on 32 vCPUs (AMD EPYC 9755).", "r²SCAN relaxation of the perfect supercell, and band edges in the primitive cell, in our DFT code (144 atoms): 17 s on 32 vCPUs (AMD EPYC)."]}